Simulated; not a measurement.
{"formula": "C14H10N2", "space_group": "P2_1/c", "property": "electric field gradients and quadrupole couplings", "method": {"name": "r²SCAN+rVV10", "program": "dft", "known_error": "In our tests on 74 crystals, 83 quadrupole couplings of various elements lay typically 10% from the measured ones, and within 25% four times in five, though small ones can be far off."}, "notes": ["The gradients are for atoms at rest. Vzz is the tensor's principal value of largest size. A coupling is the size of eQVzz/h, for the isotope's tabulated quadrupole moment Q (Stone, IAEA, INDC(NDS)-0833, 2021). A site's number counts its element's sites in the structure's order.", "Our tests had no ²H, and no ¹⁴N in a molecule. Where water or a CH₃, NH₃ or NH₄ group turns, a measured coupling is an average, and can be far smaller.", "The remaining notes are on the crystal's structure and ground state.", "In a crystal of molecules, the gap in r²SCAN+rVV10 was typically 35 to 45% narrower than by G₀W₀ in our tests."], "caution": "Some of these results are doubtful; see the notes after them.", "values": {"sites": {"C1": {"Vzz_1e21_V_per_m2": -1.91, "asymmetry": 0.81}, "C2": {"Vzz_1e21_V_per_m2": 1.33, "asymmetry": 0.94}, "C3": {"Vzz_1e21_V_per_m2": -2.59, "asymmetry": 0.07}, "C4": {"Vzz_1e21_V_per_m2": 2.63, "asymmetry": 0.22}, "C5": {"Vzz_1e21_V_per_m2": 2.25, "asymmetry": 0.29}, "C6": {"Vzz_1e21_V_per_m2": 2.38, "asymmetry": 0.12}, "C7": {"Vzz_1e21_V_per_m2": 2.56, "asymmetry": 0.11}, "H1": {"Vzz_1e21_V_per_m2": 3.59, "asymmetry": 0.16, "isotope": "2H", "quadrupole_coupling_size_MHz": 0.248, "highest_NQR_line_MHz": 0.196}, "H2": {"Vzz_1e21_V_per_m2": 2.9, "asymmetry": 0.06, "isotope": "2H", "quadrupole_coupling_size_MHz": 0.201, "highest_NQR_line_MHz": 0.153}, "H3": {"Vzz_1e21_V_per_m2": 2.92, "asymmetry": 0.07, "isotope": "2H", "quadrupole_coupling_size_MHz": 0.202, "highest_NQR_line_MHz": 0.155}, "H4": {"Vzz_1e21_V_per_m2": 2.87, "asymmetry": 0.07, "isotope": "2H", "quadrupole_coupling_size_MHz": 0.198, "highest_NQR_line_MHz": 0.152}, "H5": {"Vzz_1e21_V_per_m2": 2.91, "asymmetry": 0.07, "isotope": "2H", "quadrupole_coupling_size_MHz": 0.201, "highest_NQR_line_MHz": 0.154}, "N": {"Vzz_1e21_V_per_m2": -8.1, "asymmetry": 0.16, "Vzz_axis": "at 87° to the line to its nearest atom, an H", "isotope": "14N", "quadrupole_coupling_size_MHz": 4.0, "highest_NQR_line_MHz": 3.16}}}, "structure": {"cell": {"a": 10.517, "b": 5.505, "c": 8.071, "beta": 98.69}, "sites": [["C", "4e", 0.0086, 0.1054, 0.0479], ["C", "4e", 0.1326, 0.0988, 0.1462], ["C", "4e", 0.1874, 0.6264, 0.602], ["C", "4e", 0.2051, 0.2514, 0.263], ["C", "4e", 0.3112, 0.6946, 0.672], ["C", "4e", 0.3278, 0.1803, 0.3339], ["C", "4e", 0.3801, 0.5404, 0.7886], ["H", "4e", 0.1192, 0.598, 0.9266], ["H", "4e", 0.1664, 0.0762, 0.796], ["H", "4e", 0.3514, 0.6353, 0.1373], ["H", "4e", 0.384, 0.2015, 0.9247], ["H", "4e", 0.4761, 0.5937, 0.8453], ["N", "4e", 0.1, 0.7485, 0.487]], "relaxed_in": "r²SCAN+rVV10", "starting_structure": "a measured one from the Crystallography Open Database"}, "ground_state": {"method": "r²SCAN+rVV10", "program": "dft", "energy_above_hull_meV_per_atom": 171, "magnetic_order": "none"}, "notes_on_the_results": {"notes": ["By Löwdin's projections, N's p orbital along the axis of Vzz holds 1.61 electrons, and the two across it 1.23 each on average. These counts move charge from anions to cations, so they compare only between sites with like neighbours, and to about 0.03 electron. In our tests such counts followed large changes of a gradient, but not always those of about 10%.", "Where the asymmetry is near 1, Vzz's sign and axis say little.", "The remaining notes are on the crystal's structure and ground state.", "Its volume ends 7% smaller than in the measured structure from which it began. The calculation leaves out thermal and zero-point expansion."]}, "run_times": {"this_property": ["r²SCAN+rVV10 single point with electric field gradients (52 atoms, 90 k-points): 15 s on 16 vCPUs (Intel Xeon).", "r²SCAN+rVV10 single point (52 atoms, 90 k-points): 24 s on 16 vCPUs (Intel Xeon).", "Together these used 10 vCPU-minutes."]}}